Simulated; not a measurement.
{"what": "The least recoil energy that knocks F off a surface, as in sputtering and in the ion step of plasma atomic layer etching", "surface": "fluorinated α-Al₂O₃(0001), with 15.3 bridging F per nm², then modified (O replaced by 2 F: 1 in the cell, or 0.7 per nm²)", "kick": "It's given to the F atom, along the outward normal.", "series": "Other records change the material, its ending, the modifier, its coverage, the kicked atoms or the angle.", "method": "Born–Oppenheimer molecular dynamics in plane-wave PAW DFT, with r²SCAN in VASP, a cutoff of 400 eV and no dipole correction. It has Γ alone, Gaussian smearing of 0.08 eV, whose free energy it follows, and the PAW files Al, F and O.", "search": "The kicked atoms are given one common velocity, and the rest start still, at 0 K. Velocity Verlet moves them on VASP's forces, with no thermostat and a time step that keeps each move under about 0.1 Å. As bonds stretch, the electrons are solved again from spin-polarised starts, and a lower state is taken. A trial near the threshold then goes back to about where that state became the lower. The energy that it still gains is added to the outward motion of the kicked atoms and their ligands. A trial ends once the leading atom has turned back, or has come clear, with whatever it carries, by 2.5 Å more than the covalent radii's sum and at least 4 Å, or by 0.8 Å less once it's over the whole slab and pulled by under 0.2 eV/Å. One that does neither in 1.6 ps or 700 steps, or that nears the slab's next image, counts as not leaving. One that is clear counts as leaving if it has energy to spare. That is its kinetic energy along the normal, less the binding that remains and the numerical drift of the total energy, of which a hot molecule, or one with atoms that weren't kicked, is charged only its rise's share. The binding comes from the slab and the fragment calculated apart, each neutral and as it stands. Kicks are tried until one that takes it off and one that doesn't lie within 6%. That assumes that a stronger kick never does less, which can fail where the atom runs into others or can take them with it. Where that seemed likely, a weaker kick was tried too.", "limits": "This is one site and one direction, and counts only the first flight. What leaves is taken to be neutral, and the electrons stay in their lowest state that was found. Their total spin is free to change, which a real flight may be too quick for, and would then cost more. There are no vibrations, which would spread the threshold, and no spin–orbit coupling, which would lower it for a heavy open-shell atom. It isn't the ion energy at which sputtering begins, since an ion passes on only part of its energy, and that has to be turned outwards.", "check_against_measurements": "Three thresholds in r²SCAN were checked against electron-beam damage. A threshold's largest part is the energy to free an atom, which was checked by 24 elements' cohesive energies, without zero-point or spin–orbit terms. In r²SCAN those are a mean of 0.36 eV (6%) off, and the differences between elements 0.51 eV (25%), of which 94% have the right sign. The three thresholds meet the marks that were set beforehand, and those differences miss theirs, of 20%. Neither check has a surface of this sort, so it's unchecked.", "slab": "Al₄₂F₄₄O₄₁, over 137 Å². The slab was cut from the bulk crystal, with 4 Al–O₃–Al layers, of which the lowest is held. Each outer Al and its three O were replaced by three F. Its back has the same ending, which is held too. The modified layer is the lowest, in r²SCAN+rVV10 in our DFT code, of those that learned potentials proposed after 4,844 trial structures. A plasma leaves a layer that is less ordered, and often thicker. Its lattice is r²SCAN+rVV10's, from our DFT code. Its free atoms were relaxed in r²SCAN in VASP, to a largest force of 0.04 eV/Å.", "threshold_in_r²SCAN": {"eV": 8.16, "between_eV": [7.943, 8.38], "found": "as the middle of those two kicks, to within 2.7%", "the_F_leaves_just_above_it_as": "F", "ratio_to_the_frozen_removal_energy": 1.16}, "the_kicked_atoms": {"about": "In r²SCAN, before the kick. Bonds are judged by distance, up to 1.25 times the covalent radii's sum, but none is counted between a compound's cations, and only one for an H on a non-metal. Bader's charges scatter by about 0.1 e between like atoms.", "kicked_mass_Da": 19.0, "depth_of_the_F_under_the_highest_atom_Å": 0.0, "bonds_to_the_rest_Å": {"F–Al": [1.63]}, "Bader_charges_e": {"the_kicked_F": -0.83, "mean_of_the_atoms_that_hold_it": {"Al": 2.53}}, "the_slab's_gap_on_these_k_points_eV": 6.9}, "frozen_removal_energy": {"about": "The energy to take the kicked atoms far away with every atom frozen, theirs and the slab's, as single points on the r²SCAN structure. The slab and the free atoms are each neutral, and each the lowest that a few starting spins led to. The other methods start from r²SCAN's electronic states, and only rVV10 has long-range dispersion. Nothing relaxes, so it's more than a desorption energy.", "eV": {"r²SCAN": 7.04, "r²SCAN+rVV10": 7.06, "PBEsol": 7.29, "RPBE": 6.8, "HSE06": 6.86}, "the_methods": "agree that it costs energy", "spread_eV": 0.5, "spread_%_of_r²SCAN's": 7.0, "moments_in_r²SCAN_μB": {"free F": 1, "the slab that is left": 1.0}}, "trials_in_r²SCAN": [{"kick_eV": 7.943, "outcome": "the F turned back", "after_fs": 167, "steps_calculated": 71, "highest_rise_Å": 3.16, "gained_by_changes_of_spin_state_eV": 0.03, "drift_of_the_total_energy_%_of_the_kick": -0.1}, {"kick_eV": 8.38, "outcome": "F leaves", "after_fs": 72, "steps_calculated": 41, "highest_rise_Å": 3.23, "kinetic_energy_along_the_normal_eV": 0.64, "binding_that_remains_eV": 0.46, "spare_eV": 0.1, "gained_by_changes_of_spin_state_eV": 0.01, "drift_of_the_total_energy_%_of_the_kick": 0.8}, {"kick_eV": 10.15, "outcome": "F leaves", "after_fs": 46, "steps_calculated": 39, "highest_rise_Å": 3.12, "kinetic_energy_along_the_normal_eV": 2.8, "binding_that_remains_eV": 0.41, "spare_eV": 2.33, "gained_by_changes_of_spin_state_eV": 0.01, "drift_of_the_total_energy_%_of_the_kick": 0.6}], "the_slowest_flight_that_left": {"about": "In r²SCAN, after the kick of 8.38 eV. The rise, the kinetic energy and the pull are along the normal, for the centre of mass of the kicked atoms with any ligands that hung on them, less any that have broken away. Their moment is that within the PAW spheres, which hold only part of it.", "columns": ["fs", "rise_Å", "kinetic_energy_eV", "the_cell's_potential_energy_eV", "pull_back_eV_per_Å", "moment_μB"], "rows": [[6.11, 0.53, 6.39, 1.95, 4.82, 0.0], [13.46, 1.06, 4.06, 4.03, 3.89, 0.0], [21.12, 1.5, 2.61, 5.27, 2.59, 0.32], [32.84, 2.03, 1.57, 6.3, 1.43, 0.5], [47.78, 2.56, 0.99, 6.98, 0.81, 0.57], [65.56, 3.07, 0.69, 7.3, 0.43, 0.63]], "hardest_pull_eV_per_Å": 4.9, "at_a_rise_of_Å": 0.45, "as_F_comes_clear": {"angle_from_the_normal_deg": 2, "kinetic_energy_of_its_sideways_motion_eV": 0.0, "kinetic_energy_of_the_slab_eV": 0.37, "largest_move_of_an_atom_of_the_slab_Å": 0.54}}, "least_energy_of_a_particle_that_could_give_the_kick": {"about": "By the kinematics of one elastic head-on collision, from the r²SCAN threshold. They hold only for one direct hit from behind the atom, as by an electron that has crossed a thin foil, and aren't thresholds for a plasma's ions.", "an_ion_eV": {"He": 14.2, "Ne": 8.17, "Ar": 9.34, "Kr": 13.5, "Xe": 18.5}, "an_electron_keV": 66.4}, "tests_of_the_method": {"The frozen removal energy in r²SCAN on a shifted 2×2 mesh": {"eV": 7.03, "difference_eV": 0.0, "difference_%": 0.0}}, "structure": {"about": "In Å, with atoms counted from 0.", "cell": [[12.576, 0.0, 0.0], [-6.288, 10.891, 0.0], [0.0, 0.0, 22.7]], "symbols": ["F", "F", "F", "F", "F", "F", "F", "F", "F", "F", "F", "F", "F", "F", "F", "F", "F", "F", "F", "F", "F", "Al", "Al", "Al", "Al", "Al", "Al", "Al", "Al", "Al", "Al", "Al", "Al", "Al", "Al", "O", "O", "O", "O", "O", "O", "O", "O", "O", "O", "O", "O", "O", "O", "O", "O", "O", "O", "O", "O", "O", "Al", "Al", "Al", "Al", "Al", "Al", "Al", "Al", "Al", "Al", "Al", "Al", "Al", "Al", "O", "O", "O", "O", "O", "O", "O", "O", "O", "O", "O", "O", "O", "O", "O", "O", "O", "O", "O", "Al", "Al", "Al", "Al", "Al", "Al", "Al", "Al", "Al", "Al", "Al", "Al", "Al", "Al", "F", "F", "F", "F", "F", "F", "F", "F", "F", "F", "F", "F", "F", "F", "F", "F", "F", "F", "F", "F", "F", "O", "F", "F"], "positions": [[10.91, 0.64, 2.0], [2.077, 10.684, 2.0], [-0.618, 2.905, 2.0], [9.472, 2.679, 2.0], [0.489, 5.791, 2.0], [-2.563, 5.307, 2.0], [4.082, 8.903, 2.0], [4.981, 4.235, 2.0], [-1.516, 7.573, 2.0], [-4.002, 7.347, 2.0], [5.521, 6.863, 2.0], [2.975, 6.017, 2.0], [6.568, 9.129, 2.0], [-0.409, 10.459, 2.0], [1.928, 3.751, 2.0], [-3.462, 9.975, 2.0], [7.466, 4.461, 2.0], [6.419, 2.195, 2.001], [1.03, 8.419, 2.001], [3.873, 1.349, 2.001], [1.388, 1.123, 2.001], [3.594, 10.373, 2.824], [4.492, 5.705, 2.824], [0.001, 7.261, 2.824], [-4.49, 8.817, 2.824], [8.984, 4.149, 2.824], [5.391, 1.038, 2.824], [0.899, 2.593, 2.824], [10.777, 2.076, 3.147], [-2.698, 6.743, 3.147], [5.399, 8.289, 3.159], [1.787, 5.186, 3.143], [0.896, 9.856, 3.149], [2.695, 0.515, 3.148], [6.296, 3.642, 3.163], [4.194, 7.145, 4.071], [2.282, 2.108, 4.066], [7.881, 3.164, 4.035], [6.956, 7.838, 4.095], [9.607, 0.917, 4.068], [4.279, 0.085, 4.066], [-0.214, 1.633, 4.068], [-4.777, 10.259, 4.068], [-1.109, 6.302, 4.066], [2.482, 9.414, 4.069], [0.619, 4.036, 4.067], [-0.275, 8.704, 4.066], [5.114, 2.488, 4.068], [10.375, 3.658, 4.064], [4.979, 9.887, 4.074], [5.867, 5.259, 4.102], [6.775, 0.553, 4.066], [-3.095, 8.355, 4.034], [1.385, 6.777, 4.064], [8.728, 5.58, 4.048], [3.368, 4.731, 4.057], [8.083, 1.554, 4.879], [-0.909, 4.668, 4.881], [2.674, 7.787, 4.88], [3.588, 3.091, 4.883], [-1.802, 9.338, 4.877], [-0.005, 0.004, 4.882], [7.289, 6.194, 5.003], [8.971, 4.133, 5.414], [-0.02, 7.265, 5.426], [5.399, 1.039, 5.426], [0.89, 2.603, 5.425], [4.421, 5.67, 5.352], [3.59, 10.38, 5.426], [-4.493, 8.812, 5.418], [0.205, 5.637, 6.246], [-2.307, 5.145, 6.237], [6.557, 9.444, 6.27], [2.968, 6.338, 6.244], [9.198, 2.507, 6.236], [-1.54, 7.897, 6.235], [11.189, 0.486, 6.253], [-0.688, 10.298, 6.244], [3.879, 1.685, 6.241], [-0.627, 3.235, 6.247], [3.816, 8.748, 6.264], [1.306, 8.263, 6.243], [6.7, 2.045, 6.238], [2.206, 3.597, 6.245], [8.358, 0.112, 6.248], [-3.19, 9.835, 6.234], [4.699, 4.112, 6.243], [7.45, 4.738, 6.145], [8.308, 7.219, 6.171], [10.769, 2.089, 7.165], [1.782, 5.184, 7.169], [-2.81, 6.738, 7.105], [2.707, 0.526, 7.161], [5.39, 8.361, 7.209], [0.888, 9.863, 7.169], [6.334, 3.717, 7.096], [3.618, 3.127, 7.478], [-0.926, 4.7, 7.474], [2.689, 7.783, 7.471], [-1.814, 9.314, 7.467], [8.069, 1.579, 7.473], [0.008, 0.036, 7.479], [7.175, 6.231, 9.086], [3.097, 4.585, 8.316], [-1.94, 3.528, 8.311], [0.592, 4.38, 8.316], [-2.884, 8.174, 8.293], [2.596, 1.962, 8.313], [1.677, 6.626, 8.317], [-1.451, 6.164, 8.284], [-4.772, 10.6, 8.319], [9.585, 1.265, 8.316], [4.23, 7.47, 8.31], [5.274, 9.768, 8.35], [-0.294, 9.02, 8.308], [7.053, 0.413, 8.315], [-2.286, 10.791, 8.309], [-0.495, 1.493, 8.317], [2.201, 9.245, 8.316], [5.646, 6.769, 6.228], [5.152, 2.855, 8.283], [7.605, 3.082, 8.291], [8.698, 5.878, 8.413], [6.101, 5.121, 8.352], [1.112, 0.969, 6.247], [6.686, 7.71, 8.351], [7.132, 6.269, 10.713]], "held_atoms": [0, 1, 2, 3, 4, 5, 6, 7, 8, 9, 10, 11, 12, 13, 14, 15, 16, 17, 18, 19, 20, 21, 22, 23, 24, 25, 26, 27], "kicked_atoms": [126], "direction_of_the_kick": [0, 0, 1], "moves_of_over_0.2_Å_by_the_end_of_the_trial_at_8.38_eV": {"Al 102": [-0.04, 0.03, 0.54], "F 122": [0.01, 0.12, 0.5], "F 123": [0.05, -0.09, 0.52], "F 125": [-0.12, 0.02, 0.45], "F 126": [0.04, -0.04, 3.23]}}, "run_times": ["r²SCAN relaxation in VASP (127 atoms): 358 s on 32 vCPUs (AMD EPYC).", "single point in VASP (r²SCAN), 6 runs (126 to 127 atoms): 107 to 580 s each on 32 vCPUs (AMD EPYC, Intel Xeon).", "single points of a free atom or molecule in VASP, in several spin states (r²SCAN) (1 atoms): 45 s on 16 vCPUs (AMD EPYC).", "a leg of a r²SCAN trajectory in VASP, 4 runs (127 atoms): 3,773 to 4,954 s each on 32 vCPUs (AMD EPYC, Intel Xeon).", "single points in VASP (r²SCAN, r²SCAN+rVV10, PBEsol, RPBE), 2 runs (126 to 127 atoms): 167 to 342 s each on 32 vCPUs (Intel Xeon).", "single points of a free atom or molecule in VASP, in several spin states (r²SCAN, r²SCAN+rVV10, PBEsol, RPBE) (1 atoms): 59 s on 16 vCPUs (AMD EPYC).", "r²SCAN single point in VASP, with Bader's charges by critic2 (127 atoms): 117 s on 32 vCPUs (Intel Xeon).", "single points in VASP (r²SCAN, HSE06), 2 runs (126 to 127 atoms): 546 to 1,134 s each on 32 vCPUs (AMD EPYC, Intel Xeon).", "single points of a free atom or molecule in VASP, in several spin states (r²SCAN, HSE06) (1 atoms): 47 s on 16 vCPUs (AMD EPYC)."]}